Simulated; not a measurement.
{"formula": "WSi2", "space_group": "P6_222", "property": "core-level shift in X-ray photoemission", "of": {"line": "Si 2p", "reference": "silicon, in space group 227"}, "method": {"name": "r²SCAN without spin–orbit coupling, with a core electron taken out of one atom in a supercell of 72 atoms, and the valence electrons relaxed (ΔSCF). Our own script subtracts the reference crystal's result", "program": "VASP 6.6.1, with our DFT code and pydefect 0.10.1 for a charged supercell's images", "known_error": "In our tests on 31 lines of mostly covalent crystals with a gap and no oxygen or halogen, it missed the measured shifts by 0.3 eV on average, usually too high, and by about 0.9 in diamond, AlN and ZnS, while in ionic oxides most shifts were about 1 eV too high."}, "notes": ["The hole leaves the supercell charged. The screening part includes a correction of +0.07 eV for its periodic images, with the electrons' permittivity of 25.5 to 26.4 that our DFT code gives in r²SCAN.", "Counted from the valence band's top, as the known error's measurements of such crystals are too, a shift tells as much of that top as of the atom's charge. Counted from the Fermi level, as most spectra are, the line would lie higher by up to that top's real distance from the conduction band. The top is r²SCAN's, whose error differs between kinds of state, so a small shift between two crystals with unlike tops may be the functional's.", "The reference is counted from its valence band's top, so the shift is higher than it would be from its Fermi level, by up to its gap. The reference's hole is corrected for its periodic images, and that is subtracted with it.", "A positive shift is a higher binding energy than the reference's. The initial-state part is from the level's depth in the ground state, and the screening part is positive where the hole is screened less well than in the reference. Satellites, vibrations and surfaces are left out.", "The level's depth is from the crystal's own cell, and the screening part from two runs of the supercell with the same settings, with the hole and without. There the hole's atom is a species of its own, and the others may have softer PAW files.", "The reference was calculated at its measured structure.", "The remaining notes are on the crystal's structure and ground state.", "A real form can lie above another if it is made at high pressure or temperature. DFT can also misrank two forms, as r²SCAN puts rutile above anatase, and hcp Co above bcc.", "In an intermetallic compound, boride, carbide or silicide of a transition metal, the gap in r²SCAN can be too wide as well as too narrow."], "structure": {"cell": {"a": 4.58, "c": 6.609}, "sites": [["W", "3c", 0.5, 0, 0], ["Si", "6i", 0.1636, 0.3272, 0]], "relaxed_in": "r²SCAN", "starting_structure": "a calculated one from the Materials Project"}, "values": {"binding_energy_from_the_valence_band_top_eV": 100.33, "binding_energy_shift_eV": 1.54, "initial_state_part_eV": 1.67, "screening_part_eV": -0.13, "counted_from": "the valence band's top", "reference_counted_from": "the valence band's top"}, "ground_state": {"method": "r²SCAN", "program": "our DFT code", "energy_above_hull_meV_per_atom": 72, "magnetic_order": "none"}, "notes_on_the_results": {"notes": ["The remaining notes are on the crystal's structure and ground state.", "The crystal lies 72 meV per atom above another structure of this formula, a measured one (COD 1532195) in space group I4/mmm."]}, "run_times": {"this_property": ["Our DFT code, r²SCAN DFPT permittivity and Born charges with their ground state (9 atoms, 384 k-points, 1,152-point k-mesh for the density and further k-points of its own for the field's response): 18 s on 16 vCPUs (AMD EPYC).", "Our DFT code, r²SCAN DFPT permittivity and Born charges with their ground state (2 atoms, 9×9×9 k-mesh, further k-points of its own for the field's response): 3 s on 4 vCPUs (AMD EPYC).", "pydefect, image-charge correction, 2 runs: 1 to 2 s each on 4 vCPUs.", "Its runs, timed or not, include those on its reference."]}}